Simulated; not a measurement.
{"formula": "MgNiIr2", "space_group": "Cm", "property": "band gap", "method": {"name": "HSE06, without phonons or spin–orbit coupling", "program": "dft", "known_error": "In our tests HSE06 closed several narrow gaps, of up to 0.3 eV, and an optical one of 0.75 eV. A zero can also be false where the real crystal has a lower symmetry."}, "structure": {"cell": {"a": 8.986, "b": 2.753, "c": 4.531, "beta": 100.87}, "sites": [["Mg", "2a", 0, 0, 0], ["Ni", "2a", 0.2451, 0, 0.7859], ["Ir", "2a", 0.503, 0, 0.5027], ["Ir", "2a", 0.7586, 0, 0.3121]], "relaxed_in": "r²SCAN", "starting_structure": "a calculated one from the Alexandria database"}, "values": {"band_gap_eV": 0.0, "band_gap_with_spin_orbit_eV": null}, "ground_state": {"method": "r²SCAN", "program": "dft", "energy_above_hull_meV_per_atom": 110, "band_gap_eV": 0.0, "band_gap_with_spin_orbit_eV": 0.0, "magnetic_order": "none"}, "notes_on_the_results": {"notes": ["HSE06 with spin–orbit coupling wasn't run, since so plain a metal would have no gap with it either."]}, "run_times": {"this_property": ["HSE06 single point with band energies (4 atoms, 270 k-points, bands at 10 k-points): 24 s on 16 vCPUs (Intel Xeon)."]}}